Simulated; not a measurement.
{"subject": "A step of wet etching: the Si–O bond of Si(C₆H₅)(OH)₂–OSiH₃, attacked in water by OH⁻, with 3 further water molecules", "context": "The cluster is a free molecule that stands for one site of a low-k film or a silane's monolayer, with no lattice to hold it. The etchant is met in TMAH, KOH and ammonia baths. Clusters and etchants are crossed systematically, so this needn't be a workable etch, and one step's rate isn't a film's etch rate.", "cluster_smiles": "O[Si:1](O)(c1ccccc1)[O:2][SiH3]", "etchant_smiles": "[OH-:3]", "numbered_atoms": "1 is the centre, 2 leaves it, and 3 or an atom like it attacks. Protons on N, O, S and halogens are free to move, so the names are of the starting forms.", "total_charge": -1, "method": {"search": "A learned potential (OrbMol-v2), with a correction for the solvent that we fitted to DFT, searched at random for the complexes, intermediates and saddles, with protons passing directly or by way of the other molecules. It kept only paths on which the named etchant breaks the named bond, though a water may bind the centre too, and which leave the cluster's other bonds whole. So an attack by another of the molecules, on another bond or on a capping group may be faster. Most of that search ran on a quicker network that we taught to copy the potential, which then refined the lowest. All structures are closed shells, so no path by way of radicals, or of the solid's own electrons and holes, was searched.", "structures_and_vibrations": "B3LYP-D4 in PySCF, in a C-PCM continuum of water with SMD's radii (but at least 2 Å for metals), then converged the lowest candidates, followed each saddle downhill to both its ends by relaxations in short steps, and gave the vibrations, by differences of its forces. Its basis is def2-SVP on H to F, and def2-TZVP on heavier atoms without the main groups' f functions, with diffuse functions on N, chalcogens and halogens. Every structure, vibration and energy here is from DFT or beyond. ", "energies": "Final energies are single points by PySCF, in the def2-TZVPD basis with density fitting, in SMD's continuum of water at 25 °C, with SMD18's radii for Br and I and at least 2 Å for each metal. Elements past Kr have def2's scalar-relativistic core potentials, and there is no other relativity, no spin–orbit coupling and no counterpoise correction. The second continuum is C-PCM, with 1.2 times the van der Waals radii (1.32 Å for H, and at least 2.4 Å for metals) and no surface tensions. The values in a vacuum are on the same structures. There most ions with two or more negative charges don't bind their last electrons, which only the basis holds in. CCSD(T) is a composite estimate of its basis limit in a vacuum, with ωB97M-V's solvation energy added: Hartree–Fock in quadruple zeta, MP2's correlation extrapolated from triple and quadruple zeta (both by PySCF), and Psi4's DLPNO-CCSD(T) less its local MP2 in triple zeta, with its normal cut-offs, but for a tight one on pairs and looser ones on triples. The bases are jun-cc-pV(n+d)Z for H, B to F and Al to Cl, cc-pwCVnZ for the d block, and aug-cc-pwCVnZ less its highest diffuse shell for the heavier p block, with core potentials from Cu on. The d block's outer cores and the heavier p block's d shells are correlated, and other cores are frozen. On 14 small reactions of ours, the local approximation was 0.014 eV (0.6% of their mean size) from canonical CCSD(T) on average, and at most 0.04 eV (3%), and bound every complex a little too weakly.", "charges_and_bond_orders": "Charges, Wiberg's bond orders (both in intrinsic atomic orbitals) and frontier levels are ωB97M-V's in SMD. Atoms are numbered by their lines in that point's own structure, and angles are in degrees.", "free_energies": "A free energy adds to each method's energy the zero-point and thermal terms of a rigid rotor and harmonic oscillator, with Grimme's free-rotor entropy for soft modes, at 1 mol/L. Each state is the lowest arrangement that was found for it, with no symmetry number or entropy of conformers, so values are for one bond. Changes of conformer and of hydrogen bonds, the moves of protons away from an intermediate's centre or within the reactants' and products' complexes, and a metal's uptake of water are all taken to be fast.", "barriers_and_rates": "The barrier is the largest rise in free energy along the path, from the separate reactants, their complex, or any intermediate that is reached before that rise's top. B3LYP-D4, with estimated thermal terms, judges which minima off the path are so reached. But where such a minimum seemed deep enough to raise the barrier, and its way in lay within about 30 kJ/mol of that top, ωB97M-V at 25 °C settles it for all methods. Every method's barrier is along the path that is lowest by ωB97M-V, which needn't be its own lowest. Rates are Eyring's, with no tunnelling or recrossing. The continuum is that of pure water at 25 °C at every temperature, which is a rough stand-in for a hot or concentrated bath, and its own entropy is counted in the energy. Bringing molecules together costs a gas's entropy here, so a barrier from the separate reactants probably grows too fast with temperature, by roughly 15 kJ/mol in 100 K, and these rates give no reliable activation energy."}, "known_errors": "These calculations missed their check against measurements, in every method. On 31 measured rates of molecules in water, ωB97M-V's barriers are 13 kJ/mol (17%) off on average, which is over a hundredfold in rate. It orders 49 of 53 clearly different pairs of molecules' rates rightly, but its differences are about as far off as the measured ones are large. Against 19 etch rates of Si, Ge and their compounds, each taken as one site's barrier, it's 27 kJ/mol (30%) off, and orders only 16 of 21 clear pairs rightly, so it doesn't predict selectivities. Its 22 activation energies are 30 kJ/mol (51%) too low on average. No molecule tested an oxidation, fluoride's attack on Si, or any bond of Si or Ge but Si–O, and nothing tested HfO₂, ZrO₂, a low-k film or any III–V compound but AlN. For Si–O bonds, ωB97M-V's barriers are 13 kJ/mol (19%) too high on average for four methylsiloxanes with H₃O⁺ and OH⁻, but 30 (30%) too low against six etch rates of silica. Water's own path also runs in such a bath, so a barrier above water's doesn't mean that this etchant slows the step. In our own tests, three new searches in place of the one, with an earlier and less thorough way of following them up, moved 102 barriers by 4 kJ/mol (6%) on average, 13 of them by over 10, and by at most 26. Converging and vibrating the structures again in a triple-zeta basis on every atom moved 21 smaller cases' barriers by 1.2 kJ/mol (1.4%) on average, and by at most 4. The forces leave out the grid's response. Adding it, on a finer grid, moved 34 structures' free energies by 0.3 kJ/mol on average (0.4% of a typical barrier), and by at most 3.", "separate_reactants": {"about": "The zero of every level is the cluster alone at 1 mol/L, and the etchant together with its waters at 1 mol/L, each in the continuum.", "cluster": {"centre": "Si2", "centre's_charge": 1.84, "centre's_neighbours": [{"atoms": "Si2–O4", "group": "O(Si), which leaves", "length_ang": 1.632, "bond_order": 0.72, "charge": -1.02, "hydrogen_bonds_accepted": 0}, {"atoms": "Si2–O1", "group": "OH", "length_ang": 1.642, "bond_order": 0.77, "charge": -0.91, "hydrogen_bonds_accepted": 0, "angle_from_the_leaving_atom": 111}, {"atoms": "Si2–O3", "group": "OH", "length_ang": 1.648, "bond_order": 0.75, "charge": -0.91, "hydrogen_bonds_accepted": 0, "angle_from_the_leaving_atom": 103}, {"atoms": "Si2–C6", "group": "C(C)(C)", "length_ang": 1.848, "bond_order": 0.75, "charge": -0.46, "angle_from_the_leaving_atom": 111}], "highest_filled_eV": -9.468, "lowest_empty_eV": 0.739}, "etchant_with_its_waters": {"molecules": "OH⁻ + 3 H₂O", "highest_filled_eV": -9.85}}, "mechanism": "associative: the centre takes a new group, and the bond breaks afterwards", "lowest_path_found": [{"point": "the reactants' complex", "molecules": "Si₂C₆H₉O₃⁻ + 4 H₂O", "free_energy_at_25_C_kJ_per_mol": {"ωB97M-V": -12.1, "PBE0-D3(BJ)": -12.8, "r²SCAN-D4": -18.1, "LC-ωPBE-D3(BJ)": -6.5, "ωB97M-V in C-PCM": -12.7}, "energy_without_thermal_terms_by_ωB97M-V_kJ_per_mol": -93.8, "centre": "Si2", "centre's_charge": 1.77, "centre's_neighbours": [{"atoms": "Si2–O10", "group": "O(Si), which leaves", "length_ang": 1.665, "bond_order": 0.67, "charge": -1.02, "hydrogen_bonds_accepted": 0}, {"atoms": "Si2–O1", "group": "O", "length_ang": 1.592, "bond_order": 0.97, "charge": -1.08, "hydrogen_bonds_accepted": 2, "angle_from_the_leaving_atom": 112}, {"atoms": "Si2–O3", "group": "OH", "length_ang": 1.659, "bond_order": 0.72, "charge": -0.95, "hydrogen_bonds_accepted": 0, "angle_from_the_leaving_atom": 103}, {"atoms": "Si2–C4", "group": "C(C)(C)", "length_ang": 1.875, "bond_order": 0.69, "charge": -0.45, "angle_from_the_leaving_atom": 107}]}, {"point": "saddle 1", "what": "Between the two ends of its descents, Si2–O13 forms.", "unstable_mode_per_cm": "171i", "that_mode_mostly_changes": ["Si2–O13"], "free_energy_at_25_C_kJ_per_mol": {"ωB97M-V": 31.0, "PBE0-D3(BJ)": 37.0, "r²SCAN-D4": 29.4, "LC-ωPBE-D3(BJ)": 38.2, "ωB97M-V in C-PCM": 32.6}, "energy_without_thermal_terms_by_ωB97M-V_kJ_per_mol": -44.8, "centre": "Si2", "centre's_charge": 1.8, "centre's_neighbours": [{"atoms": "Si2–O10", "group": "O(Si), which leaves", "length_ang": 1.681, "bond_order": 0.64, "charge": -1.02, "hydrogen_bonds_accepted": 0}, {"atoms": "Si2–O1", "group": "OH", "length_ang": 1.658, "bond_order": 0.74, "charge": -0.91, "hydrogen_bonds_accepted": 0, "angle_from_the_leaving_atom": 97}, {"atoms": "Si2–O3", "group": "OH", "length_ang": 1.658, "bond_order": 0.74, "charge": -0.92, "hydrogen_bonds_accepted": 0, "angle_from_the_leaving_atom": 98}, {"atoms": "Si2–C4", "group": "C(C)(C)", "length_ang": 1.861, "bond_order": 0.72, "charge": -0.43, "angle_from_the_leaving_atom": 102}, {"atoms": "Si2–O13", "group": "OH", "length_ang": 2.404, "bond_order": 0.2, "charge": -0.91, "hydrogen_bonds_accepted": 2, "angle_from_the_leaving_atom": 175}]}, {"point": "intermediate 1", "what": "an adduct", "molecules": "Si₂C₆H₁₁O₄⁻ + 3 H₂O", "free_energy_at_25_C_kJ_per_mol": {"ωB97M-V": 8.0, "PBE0-D3(BJ)": 16.8, "r²SCAN-D4": 10.9, "LC-ωPBE-D3(BJ)": 13.4, "ωB97M-V in C-PCM": 10.4}, "energy_without_thermal_terms_by_ωB97M-V_kJ_per_mol": -76.6, "centre": "Si2", "centre's_charge": 1.77, "centre's_neighbours": [{"atoms": "Si2–O10", "group": "O(Si), which leaves", "length_ang": 1.815, "bond_order": 0.51, "charge": -1.04, "hydrogen_bonds_accepted": 0}, {"atoms": "Si2–O1", "group": "OH", "length_ang": 1.694, "bond_order": 0.69, "charge": -0.92, "hydrogen_bonds_accepted": 0, "angle_from_the_leaving_atom": 90}, {"atoms": "Si2–O3", "group": "OH", "length_ang": 1.692, "bond_order": 0.69, "charge": -0.93, "hydrogen_bonds_accepted": 0, "angle_from_the_leaving_atom": 89}, {"atoms": "Si2–C4", "group": "C(C)(C)", "length_ang": 1.884, "bond_order": 0.68, "charge": -0.41, "angle_from_the_leaving_atom": 92}, {"atoms": "Si2–O13", "group": "OH", "length_ang": 1.801, "bond_order": 0.51, "charge": -0.86, "hydrogen_bonds_accepted": 2, "angle_from_the_leaving_atom": 178}]}, {"point": "saddle 2", "what": "Between the two ends of its descents, Si2–O10 breaks.", "unstable_mode_per_cm": "176i", "that_mode_mostly_changes": ["Si2–O10"], "free_energy_at_25_C_kJ_per_mol": {"ωB97M-V": 28.8, "PBE0-D3(BJ)": 35.5, "r²SCAN-D4": 29.0, "LC-ωPBE-D3(BJ)": 37.3, "ωB97M-V in C-PCM": 26.6}, "energy_without_thermal_terms_by_ωB97M-V_kJ_per_mol": -54.1, "centre": "Si2", "centre's_charge": 1.78, "centre's_neighbours": [{"atoms": "Si2–O10", "group": "O(Si), which leaves", "length_ang": 2.292, "bond_order": 0.22, "charge": -1.05, "hydrogen_bonds_accepted": 1}, {"atoms": "Si2–O1", "group": "OH", "length_ang": 1.67, "bond_order": 0.71, "charge": -0.89, "hydrogen_bonds_accepted": 1, "angle_from_the_leaving_atom": 79}, {"atoms": "Si2–O3", "group": "OH", "length_ang": 1.668, "bond_order": 0.71, "charge": -0.88, "hydrogen_bonds_accepted": 1, "angle_from_the_leaving_atom": 78}, {"atoms": "Si2–C4", "group": "C(C)(C)", "length_ang": 1.859, "bond_order": 0.73, "charge": -0.42, "angle_from_the_leaving_atom": 86}, {"atoms": "Si2–O12", "group": "OH", "length_ang": 1.691, "bond_order": 0.67, "charge": -0.94, "hydrogen_bonds_accepted": 0, "angle_from_the_leaving_atom": 169}]}, {"point": "the products' complex", "molecules": "SiC₆H₈O₃ + SiH₃O⁻ + 3 H₂O", "free_energy_at_25_C_kJ_per_mol": {"ωB97M-V": -13.4, "PBE0-D3(BJ)": -16.3, "r²SCAN-D4": -23.2, "LC-ωPBE-D3(BJ)": -7.9, "ωB97M-V in C-PCM": -15.9}, "energy_without_thermal_terms_by_ωB97M-V_kJ_per_mol": -93.3, "centre": "Si2", "centre's_charge": 1.83, "centre's_neighbours": [{"atoms": "Si2–O10", "group": "O(Si), which leaves", "length_ang": 3.565, "bond_order": 0, "charge": -1.03, "hydrogen_bonds_accepted": 3}, {"atoms": "Si2–O1", "group": "OH", "length_ang": 1.629, "bond_order": 0.79, "charge": -0.96, "hydrogen_bonds_accepted": 0}, {"atoms": "Si2–O3", "group": "OH", "length_ang": 1.654, "bond_order": 0.74, "charge": -0.92, "hydrogen_bonds_accepted": 0}, {"atoms": "Si2–C4", "group": "C(C)(C)", "length_ang": 1.863, "bond_order": 0.72, "charge": -0.47}, {"atoms": "Si2–O12", "group": "OH", "length_ang": 1.642, "bond_order": 0.76, "charge": -0.95, "hydrogen_bonds_accepted": 0}]}], "barrier": {"at_25_C_kJ_per_mol": {"ωB97M-V": 43.1, "PBE0-D3(BJ)": 49.8, "r²SCAN-D4": 47.5, "LC-ωPBE-D3(BJ)": 44.7, "ωB97M-V in C-PCM": 45.3}, "range_over_the_methods_kJ_per_mol": 6.7, "that_range_as_percent_of_ωB97M-V's_barrier": 16, "by_ωB97M-V_it_runs": "from the reactants' complex to saddle 1", "its_parts_by_ωB97M-V_kJ_per_mol": {"energy_in_a_vacuum": 49.8, "the_continuum": -0.7, "zero_point_energy": -5.5, "thermal_enthalpy": -0.9, "minus_T_times_entropy": 0.4}, "the_same_rise_by_the_structures'_B3LYP-D4_kJ_per_mol": 57.8}, "rates": [{"celsius": 25, "barrier_by_ωB97M-V_kJ_per_mol": 43.1, "log10_of_the_rate_per_second_with_1_mol_per_L_of_etchant": {"ωB97M-V": 5.2, "PBE0-D3(BJ)": 4.1, "r²SCAN-D4": 4.5, "LC-ωPBE-D3(BJ)": 5.0, "ωB97M-V in C-PCM": 4.9}, "log10_of_the_dilute_rate_constant_from_the_separate_reactants_by_ωB97M-V_L_per_mol_s": 7.4}, {"celsius": 80, "barrier_by_ωB97M-V_kJ_per_mol": 43.1, "log10_of_the_rate_per_second_with_1_mol_per_L_of_etchant": {"ωB97M-V": 6.5, "PBE0-D3(BJ)": 5.5, "r²SCAN-D4": 5.8, "LC-ωPBE-D3(BJ)": 5.5, "ωB97M-V in C-PCM": 6.2}}], "net_reaction": {"about": "That bond's reaction with the neutral reagent, between separate molecules in the continuum with no explicit water, each at 1 mol/L but for water, which is pure. Against eight measured equilibria, ωB97M-V's net reactions are 28 kJ/mol (109%) too favourable for the four in which HF replaces a borate's OH, and 6 (47%) off on average for the rest.", "smiles": "O + O[Si](O)(O[SiH3])c1ccccc1 >> O[SiH3] + O[Si](O)(O)c1ccccc1", "free_energy_at_25_C_kJ_per_mol": {"ωB97M-V": 5.7, "PBE0-D3(BJ)": 6.5, "r²SCAN-D4": 4.7, "LC-ωPBE-D3(BJ)": 8.6, "CCSD(T)": 7.6, "ωB97M-V in C-PCM": 5.8}, "energy_without_thermal_terms_by_ωB97M-V_kJ_per_mol": 20.5}, "starts_in_the_search": 6806, "series": ["Si(OH)₂R–OSiH₃, in which what changes is the group R on the centre", "Si(C₆H₅)(OH)₂–OSiH₃ with each etchant"], "structures_ang": {"the separate cluster": ["O -2.459 1.404 0.023", "Si -1.330 0.596 0.899", "O -1.122 1.272 2.387", "O -1.828 -0.916 1.258", "Si -1.733 -2.525 0.921", "C 0.217 0.562 -0.112", "C 0.314 1.187 -1.370", "C 1.500 1.130 -2.109", "C 2.609 0.443 -1.602", "C 2.530 -0.185 -0.354", "C 1.345 -0.126 0.383", "H -3.329 1.577 0.413", "H -0.831 2.196 2.429", "H -3.106 -3.080 0.894", "H -1.080 -2.733 -0.394", "H -0.943 -3.199 1.979", "H -0.545 1.724 -1.779", "H 1.559 1.621 -3.084", "H 3.536 0.398 -2.180", "H 3.395 -0.722 0.045", "H 1.301 -0.623 1.356"], "the reactants' complex": ["O -0.550 -1.933 -0.596", "Si -0.016 -0.590 -1.263", "O 1.582 -0.649 -1.702", "C -0.289 0.896 -0.152", "C 0.724 1.843 0.096", "C 0.511 2.928 0.955", "C -0.730 3.094 1.578", "C -1.755 2.172 1.337", "C -1.533 1.087 0.484", "O -0.779 -0.256 -2.704", "Si -1.833 0.795 -3.391", "O 1.617 -0.521 2.387", "O 1.152 -3.883 -0.168", "O 2.993 -1.862 0.345", "O -0.706 -1.913 2.019", "H 1.338 -4.336 -1.003", "H 2.178 -1.035 -1.015", "H 1.700 1.728 -0.384", "H 1.316 3.645 1.138", "H -0.899 3.940 2.250", "H -2.728 2.298 1.820", "H -2.344 0.371 0.318", "H -1.877 0.522 -4.848", "H -3.196 0.623 -2.825", "H -1.404 2.200 -3.171", "H 0.753 -1.004 2.303", "H 1.443 0.344 1.983", "H 0.476 -3.166 -0.396", "H 2.573 -1.397 1.107", "H 2.445 -2.674 0.224", "H -0.699 -1.906 1.007", "H -1.460 -1.359 2.270"], "saddle 1": ["O -2.927 -0.687 0.270", "Si -1.903 0.386 -0.470", "O -2.043 0.654 -2.101", "C -0.190 0.527 0.244", "C 0.844 1.155 -0.474", "C 2.110 1.335 0.094", "C 2.364 0.890 1.397", "C 1.345 0.266 2.127", "C 0.081 0.091 1.554", "O -2.639 1.797 0.071", "Si -2.209 3.261 0.658", "O 0.219 -3.102 0.405", "O -1.031 -1.676 -1.346", "O 1.277 -1.529 -2.677", "O 2.698 -2.145 -0.228", "H -2.657 -1.597 0.067", "H -1.649 -0.097 -2.575", "H 0.664 1.509 -1.492", "H 2.902 1.823 -0.480", "H 3.352 1.031 1.843", "H 1.537 -0.085 3.144", "H -0.705 -0.395 2.140", "H -3.444 4.058 0.861", "H -1.499 3.138 1.957", "H -1.323 3.986 -0.290", "H -0.319 -2.545 -0.268", "H -0.046 -2.772 1.276", "H -1.681 -2.219 -1.817", "H 0.382 -1.569 -2.223", "H 1.900 -1.708 -1.944", "H 2.768 -1.280 0.205", "H 1.822 -2.502 0.074"], "intermediate 1": ["O -2.981 -0.654 -0.229", "Si -1.592 -0.048 -0.986", "O -1.531 0.110 -2.670", "C -0.081 0.402 0.046", "C 1.089 0.895 -0.562", "C 2.207 1.255 0.195", "C 2.179 1.132 1.590", "C 1.023 0.651 2.215", "C -0.092 0.291 1.449", "O -2.261 1.635 -0.874", "Si -2.067 2.936 0.074", "O -0.310 -3.164 1.111", "O -0.983 -1.736 -1.148", "O 1.579 -2.211 -1.770", "O 2.418 -2.298 0.850", "H -3.606 0.056 -0.026", "H -1.842 0.984 -2.944", "H 1.132 1.000 -1.650", "H 3.105 1.633 -0.302", "H 3.052 1.412 2.185", "H 0.992 0.551 3.304", "H -0.983 -0.084 1.959", "H -3.009 4.000 -0.373", "H -2.366 2.654 1.507", "H -0.693 3.507 0.016", "H 0.639 -2.928 1.166", "H -0.620 -2.648 0.326", "H -1.548 -2.298 -1.699", "H 1.923 -1.433 -2.233", "H 0.620 -1.998 -1.590", "H 2.199 -2.220 -0.112", "H 2.408 -1.383 1.176"], "saddle 2": ["O -0.565 1.760 0.763", "Si 0.287 0.844 -0.343", "O 1.874 0.423 -0.052", "C -0.729 -0.340 -1.353", "C -0.107 -1.199 -2.279", "C -0.856 -2.098 -3.045", "C -2.247 -2.148 -2.905", "C -2.883 -1.294 -1.997", "C -2.130 -0.401 -1.229", "O 0.056 -0.655 1.374", "Si -0.695 -2.075 1.481", "O 0.694 2.077 -1.427", "O 3.487 2.494 0.796", "O 1.248 0.470 3.507", "O 1.292 3.183 2.410", "H -0.865 1.173 1.479", "H 1.871 -0.282 0.620", "H 0.980 -1.175 -2.401", "H -0.353 -2.761 -3.754", "H -2.835 -2.850 -3.502", "H -3.971 -1.326 -1.885", "H -2.642 0.253 -0.518", "H -0.287 -2.804 2.725", "H -0.404 -3.003 0.347", "H -2.186 -1.963 1.551", "H -0.055 2.546 -1.819", "H 4.220 2.125 1.312", "H 2.991 1.709 0.460", "H 0.802 0.023 2.735", "H 1.302 1.408 3.237", "H 0.588 2.846 1.817", "H 2.117 3.041 1.893"], "the products' complex": ["O -1.261 1.841 -0.443", "Si -0.235 1.961 0.817", "O -0.970 3.046 1.827", "C -0.007 0.291 1.609", "C -1.085 -0.615 1.675", "C -0.923 -1.895 2.213", "C 0.327 -2.297 2.697", "C 1.410 -1.412 2.646", "C 1.242 -0.131 2.108", "O -0.897 -0.243 -1.905", "Si -2.127 -1.272 -2.087", "O 1.222 2.603 0.416", "O 2.399 1.308 -1.633", "O 1.423 -1.226 -1.079", "O 0.396 1.336 -3.575", "H -1.145 1.014 -1.030", "H -0.500 3.297 2.635", "H -2.066 -0.323 1.290", "H -1.771 -2.583 2.249", "H 0.458 -3.299 3.112", "H 2.389 -1.722 3.021", "H 2.100 0.545 2.063", "H -1.795 -2.646 -1.599", "H -3.344 -0.840 -1.333", "H -2.549 -1.424 -3.514", "H 1.713 2.152 -0.327", "H 2.205 0.372 -1.384", "H 1.766 1.459 -2.375", "H 0.519 -0.889 -1.358", "H 1.376 -1.293 -0.113", "H -0.114 2.158 -3.628", "H -0.155 0.726 -2.998"]}, "run_times": ["search by a learned potential (OrbMol-v2) plus a model of solvation (32 atoms): 739 s on 32 vCPUs (Intel Xeon).", "convergence of saddles, with the descents to their ends, by B3LYP-D4 in C-PCM water, in PySCF, 2 runs (32 atoms): 908 to 1,044 s each on 16 vCPUs (Intel Xeon).", "relaxation of the lowest candidates by B3LYP-D4 in C-PCM water, in PySCF, 3 runs (32 atoms): 720 to 889 s each on 16 vCPUs (AMD EPYC, Intel Xeon).", "vibrations by B3LYP-D4 in C-PCM water, in PySCF, 5 runs (32 atoms): 767 to 1,116 s each on 32 vCPUs (AMD EPYC, Intel Xeon).", "search by a learned potential (OrbMol-v2) plus a model of solvation, 3 runs (11 to 21 atoms): 216 to 300 s each on 16 vCPUs (AMD EPYC).", "relaxation of the lowest candidates by B3LYP-D4 in C-PCM water, in PySCF (21 atoms): 355 s on 8 vCPUs (AMD EPYC).", "vibrations by B3LYP-D4 in C-PCM water, in PySCF, 2 runs (18 to 21 atoms): 297 to 444 s each on 16 vCPUs (AMD EPYC).", "relaxation of the lowest candidates by B3LYP-D4 in C-PCM water, in PySCF, 4 runs (3 to 18 atoms): 17 to 396 s each on 4 vCPUs (AMD EPYC).", "vibrations by B3LYP-D4 in C-PCM water, in PySCF, 3 runs (3 to 11 atoms): 7 to 101 s each on 4 vCPUs (AMD EPYC).", "search by a learned potential (OrbMol-v2) plus a model of solvation, 2 runs (3 to 6 atoms): 10 to 18 s each on 4 vCPUs (AMD EPYC).", "def2-TZVPD single points in PySCF, in four functionals in SMD water, and in ωB97M-V also in C-PCM and a vacuum, 5 runs (32 atoms): 777 to 1,198 s each on 8 vCPUs (AMD EPYC, Intel Xeon).", "def2-TZVPD single points in PySCF, in four functionals in SMD water, and in ωB97M-V also in C-PCM and a vacuum, 5 runs (3 to 21 atoms): 18 to 479 s each on 4 vCPUs (AMD EPYC)."]}